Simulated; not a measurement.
{"property": "binding of a point defect to a dislocation", "host": "GaP", "host_structure": "zinc-blende", "dislocation": "perfect 60° dislocation", "burgers_vector": "1/2⟨110⟩, 3.86 Å long", "line": "⟨110⟩", "glide_plane": "{111}", "core": "Ga core", "form": "glide set, with a 5/7 ring and a single period (rings as seen along the line)", "defect": "Mg in place of Ga", "series": ["Substitutes for Ga, and its vacancy, at the perfect 60° dislocation (Ga core) in GaP, by defect", "Mg in place of Ga at the dislocations of GaP, by dislocation"], "definition": "The defect's energy in the perfect crystal less that at its best place found at the core, each over the same cell without it, so that a positive value means attraction. The defect is defined by the atoms added and removed, and may take any shape. The main value has the Fermi level at the middle of each method's own gap, and on each side the charge that HSE06 makes stable there, among those found. The cores' own bands keep their filling.", "cell": "A periodic cell of 576 atoms, 15.4 Å long along the line, has two straight dislocations of opposite sign. Each lies 19 Å from the nearest other, and the cell was strained to cancel its mean stress, except along the line. They were begun undissociated, and the cell is too small for widely split partials. The two cores are chemically unlike, and can carry opposite charges, which shifts each one's electrostatic potential. One dislocation takes the defect.", "method": "Plane-wave PAW DFT in our DFT code, at 0 K, with no vibrations or spin–orbit coupling. Every run has a cutoff of 330 eV (the middle of its fade, and below the program's default for many elements) and Gaussian smearing of 0.01 eV. r²SCAN relaxed the structures, at its own lattice. The values in HSE06 and a dielectric-dependent r²SCAN hybrid (10.7% exact exchange, which is 1/ε∞ in r²SCAN) are single points on those. Each supercell's energy follows our DFT code's search for lower electronic states, magnetic ones included. The reference is a perfect supercell of 576 atoms with the same length along the line. Forces are under 0.02 eV/Å, at the k-point (¼, ¼, ¼). Charged cells have Kumagai and Oba's correction, with r²SCAN's static permittivity (a mean of 11.4), and the two cells are aligned by the potential at the atoms farthest from the cores. A charge counts only where our own test finds its carriers bound to the defect, and not spread through the cell or along a core. A carrier that only a hybrid's own relaxation would trap is missed.", "search": "At the core the learned potential PET-MAD made 56 relaxations, from unlike sites and from random leaps. At each charge of the main search another learned potential relaxed 34 starts. DFT relaxed 20 structures: the lowest of those and some sites picked for their strain or bonding, and at other charges its own lowest and some with a bond opened. The perfect crystal was searched likewise, with 3 in DFT.", "known_errors": "This kind of calculation missed its small check against measurements. In Si, r²SCAN binds neutral O 44% and neutral B 90% more strongly than measured, and neutral Au 53% more weakly, though measurements average over sites. A weaker check of sites, mostly against images of nitride alloys, passed with 9 of 10: in eight cases in GaN, AlN and diamond (four from one experiment) r²SCAN puts the solute on the observed side of the core, as its size alone would, and in GaN it picks the dislocation that gathers more Al, but not the one that gathers more Mg. Binding energies in other hosts, and the charge levels, are unchecked. In 15 repeats, a cell with 1.8 times the atoms changed r²SCAN's binding by 0.025 eV (3%) on average, and by up to 0.08 eV (20%) for a charged dopant in GaAs. In 5, a longer line changed it by 0.016 eV (1%) on average. In 29 random cases, two searches from different seeds, one twice as wide and neither with exchanges of atoms, gave main values within 0.05 eV in 25. For a vacancy and an interstitial in SiC they differed by 0.6 and 0.7 eV (19 and 66%). In 6 cases the energy at some charge differed by over 0.1 eV, so the other charges and the levels are less sure. On 67 bindings in 14 semiconductors, r²SCAN in VASP differed by 0.024 eV (2%) on average, and at most by 0.18 eV (43%), for Cu in InP. That leaves out five in which VASP ended in another spin state, and those in which it gave no value. In 58 tests of r²SCAN, PBEsol and RPBE on small cells, these settings gave forces within 0.5% of those at 600 eV with the default cores.", "doubts": ["A charged defect's binding here includes the electrostatic potential of a charged line, which depends on the distance to the other core, and in a real crystal on its screening."], "charge": {"at_the_core": -1, "in_the_perfect_crystal": -1}, "binding_energy_eV": {"r²SCAN": 0.8, "HSE06": 0.81, "dielectric-dependent r²SCAN hybrid": 0.82}, "agreement": "All find attraction. They span 0.02 eV, or 2% of their mean size.", "by_charge": {"+3": {"r²SCAN at the core": "leaves holes in a band", "r²SCAN in the perfect crystal": "not calculated"}, "+1": {"r²SCAN at the core": "3 P + 3 Ga at 2.45–3.05 Å, 0.0 μB", "r²SCAN in the perfect crystal": "leaves holes in a band"}, "0": {"r²SCAN at the core": "3 P + 2 Ga at 2.44–3.03 Å, 1.0 μB, and metastable, as freeing carriers to a band gains 0.28 eV", "r²SCAN in the perfect crystal": "leaves holes in a band"}, "−1": {"r²SCAN at the core": "4 P at 2.50–2.62 Å, 0.0 μB", "r²SCAN in the perfect crystal": "4 P at 2.46 Å, 0.0 μB", "binding_eV": {"r²SCAN": 0.8, "HSE06": 0.81}}}, "charge_levels": {"about": "Transitions between the charges that count, in eV above the perfect crystal's valence edge, so with no shallow, hydrogen-like ones. HSE06 has only the charges that r²SCAN makes stable, or nearly so, in or near its gap, at the core or in the crystal. The core's are given only within the window in which the clean core stays neutral, as judged by the clean array's bands and by opening or forming a bond to trap two carriers, with like trials of one. Here it's narrowed by a deeper trap, which separate runs found by relaxing a guest's charged form without the guest.", "r²SCAN": {"crystal's_gap": 1.85, "in_the_perfect_crystal": "none found", "window": [0.22, 1.11], "at_the_core": "none found", "binding_eV_with_the_Fermi_level_at_the_window's_ends": [0.8, 0.8]}, "HSE06": {"crystal's_gap": 2.23, "in_the_perfect_crystal": "none found", "window": [0.28, 1.47], "at_the_core": {"+1/−1": 0.4}, "binding_eV_with_the_Fermi_level_at_the_window's_ends": [1.05, 0.81]}}, "by_place": {"about": "r²SCAN's binding at each unlike place that it relaxed, with the charge −1 there and in the perfect crystal.", "columns": ["x from the core's middle (Å)", "y", "the clean site's volume (% over the crystal's)", "nearest atoms", "binding (eV)"], "rows": [[2.2, -2.4, 10.5, "4 P at 2.50–2.62 Å", 0.8], [-1.4, -2.5, 8.9, "4 P at 2.49–2.58 Å", 0.79], [-3.2, 0.7, -1.4, "4 P at 2.45–2.53 Å", 0.51], [0.1, 0.8, 18.7, "3 P + 1 Ga at 2.43–2.79 Å", 0.07], [-1.5, 3.8, -6.7, "4 P at 2.43–2.55 Å", 0.05], [-9.1, -8.9, 0.2, "4 P at 2.46–2.47 Å", 0.0, "between the dislocations"], [2.3, 0.8, 0.0, "3 P + 1 Ga at 2.39–2.66 Å", -0.25]]}, "structures_in_r²SCAN": {"about": "Of the main states. Atoms are given in Å from the guest, with z along the line, and at the core y normal to {111}. The crystal's nearest neighbours are 2.36 Å apart. A Löwdin charge depends on its basis, and suits only a comparison of the two places.", "clean_core": {"period_ang": 3.86, "in_7.71_ang_of_line": {"rings_of_3_4_5_or_7_atoms": {"5": 2, "7": 6}, "atoms_without_their_four_usual_neighbours": {"Ga bonded to 1 Ga and 2 P": 2, "Ga bonded to 1 Ga and 3 P": 2}}, "shortest_and_longest_bonds_ang": {"Ga–P": [2.28, 2.56], "Ga–Ga": [2.41, 2.41]}, "least_and_greatest_bond_angle_deg": [93, 143]}, "at_the_core": {"ang_from_the_core's_middle": 3.3, "side": "away from the extra half-plane (stretched)", "clean_site's_Voronoi_volume_percent_over_the_crystal's": 10.5, "clean_site's_neighbours": {"P": 4}, "electron's_potential_energy_at_the_clean_site_over_the_far_atoms'_eV": -0.31, "nearest_atoms": "4 P at 2.50–2.62 Å", "ang_off_its_site": 0.13, "host_atoms_that_moved_over_0.3_bonds": 0, "Lowdin_charge_e": 1.44, "moment_added_to_the_cell_muB": 0.0, "charge_correction_eV": 0.06, "atoms": ["Mg 0.00 0.00 0.00", "P 1.26 -0.91 -1.96", "P 1.28 -0.88 1.97", "P 0.85 2.38 0.29", "P -2.49 -0.72 -0.34", "Ga -0.09 3.33 -1.59", "Ga 0.17 -0.04 -3.84", "Ga 0.19 -0.03 3.85", "Ga 1.09 -3.24 1.90", "Ga -2.40 -3.14 -0.23", "Ga 1.09 -3.25 -1.99", "Ga -0.08 3.35 2.21", "Ga 3.56 -0.15 -1.87", "Ga -3.72 -0.07 1.54", "Ga 3.57 -0.14 2.02"]}, "in_the_perfect_crystal": {"nearest_atoms": "4 P at 2.46 Å", "ang_off_its_site": 0.0, "host_atoms_that_moved_over_0.3_bonds": 0, "Lowdin_charge_e": 1.44, "moment_added_to_the_cell_muB": 0.0, "charge_correction_eV": 0.06, "atoms": ["Mg 0.00 0.00 0.00", "P 1.17 -0.82 2.00", "P 1.17 -0.82 -2.00", "P -2.32 -0.82 0.00", "P 0.00 2.46 0.00", "Ga 0.03 -0.02 3.86", "Ga 0.03 -0.02 -3.86", "Ga -3.36 -0.02 1.92", "Ga -3.36 -0.02 -1.92", "Ga -1.10 3.17 1.92", "Ga -1.10 3.17 -1.92", "Ga -2.25 -3.15 0.00", "Ga 2.22 3.17 0.00", "Ga 1.13 -3.15 -1.95", "Ga 3.34 -0.02 -1.95", "Ga 1.13 -3.15 1.95", "Ga 3.34 -0.02 1.95"]}}, "run_times": ["r²SCAN relaxation of the host alone in the dipole's cell, with a search for lower electronic states, in our DFT code (576 atoms): 45 s on one H100.", "a search of a defect's sites and shapes, with the learned potential PET-MAD, 2 runs (576 atoms): 211 to 221 s each on 16 vCPUs (AMD EPYC).", "r²SCAN relaxation of the defect in the dipole's cell, with a search for lower electronic states, in our DFT code, 20 runs (576 atoms): 42 to 162 s each on one H100.", "relaxations with a learned potential, and not DFT, 7 runs (576 atoms): 3 to 8 s each on one shared H100.", "r²SCAN relaxation of the host after the guest has left, in the dipole's cell, with a search for lower electronic states, in our DFT code, 4 runs (576 atoms): 47 to 58 s each on one H100.", "HSE06 single point of the defect in the dipole's cell, with a search for lower electronic states, in our DFT code, 2 runs (576 atoms): 104 to 106 s each on one H100.", "HSE06 single point of the host alone in the dipole's cell, with a search for lower electronic states, in our DFT code (576 atoms): 85 s on one H100.", "r²SCAN relaxation of carriers that the clean core traps, in the dipole's cell, with a search for lower electronic states, in our DFT code, 6 runs (576 atoms): 64 to 160 s each on one H100.", "HSE06 single point of carriers that the clean core traps, in the dipole's cell, with a search for lower electronic states, in our DFT code, 2 runs (576 atoms): 90 to 91 s each on one H100.", "dielectric-dependent r²SCAN hybrid single point of the defect in the dipole's cell, with a search for lower electronic states, in our DFT code (576 atoms): 121 s on one H100.", "dielectric-dependent r²SCAN hybrid single point of the host alone in the dipole's cell, with a search for lower electronic states, in our DFT code (576 atoms): 116 s on one H100.", "r²SCAN relaxation of the host alone in the perfect supercell, with a search for lower electronic states, in our DFT code (576 atoms): 35 s on one H200.", "r²SCAN relaxation of the defect in the perfect supercell, with a search for lower electronic states, in our DFT code, 3 runs (576 atoms): 42 to 76 s each on one H100.", "HSE06 single point of the defect in the perfect supercell, with a search for lower electronic states, in our DFT code (576 atoms): 107 s on one H100.", "HSE06 single point of the host alone in the perfect supercell, with a search for lower electronic states, in our DFT code (576 atoms): 79 s on one H200.", "dielectric-dependent r²SCAN hybrid single point of the defect in the perfect supercell, with a search for lower electronic states, in our DFT code (576 atoms): 123 s on one H100.", "dielectric-dependent r²SCAN hybrid single point of the host alone in the perfect supercell, with a search for lower electronic states, in our DFT code (576 atoms): 112 s on one H200."]}